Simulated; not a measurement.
{"formula": "Sc6P5Cl", "space_group": "C2/m", "property": "Bader charges", "method": {"name": "r²SCAN, with Bader's analysis of the density", "program": "our DFT code", "known_error": "In our tests on over 100 crystals, our DFT code's and VASP's mean charges of an element differed by 0.01 e in the median, and by about 0.3 e at most, in perchlorates, where our DFT code's match a calculation with all the electrons."}, "notes": ["A Bader charge is not an oxidation state: in a salt it's usually smaller, and in an alloy it also counts how the atoms share the space.", "Our own script averages the atoms' charges, and gives any maximum of the density on a bond between two like atoms of a non-metal or metalloid to those atoms.", "Electrons between the atoms, as in an electride, count as an atom's unless the density has a maximum there."], "structure": {"cell": {"a": 6.528, "b": 11.286, "c": 6.514, "beta": 109.48}, "sites": [["Sc", "4i", 0.2351, 0, 0.759], ["Sc", "8j", 0.2369, 0.176, 0.2402], ["P", "2a", 0, 0, 0], ["P", "4g", 0, 0.339, 0], ["P", "4h", 0, 0.1674, 0.5], ["Cl", "2d", 0, 0.5, 0.5]], "relaxed_in": "r²SCAN", "starting_structure": "a calculated one from the Alexandria database"}, "values": {"mean_charges_e": {"Sc": 1.68, "P": -1.83, "Cl": -0.91}, "mean_basin_volumes_Å3": {"Sc": 10.8, "P": 27.5, "Cl": 24.0}}, "ground_state": {"method": "r²SCAN", "program": "our DFT code", "energy_above_hull_meV_per_atom": 0, "magnetic_order": "none"}, "run_times": {"this_property": ["Our DFT code, r²SCAN single point with Bader charges (12 atoms, 448 k-points): 17 s on 16 vCPUs (Intel Xeon)."]}}